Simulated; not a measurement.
{"formula": "Ti2Fe3As2", "space_group": "R3m", "property": "electronic permittivity and Born charges", "method": {"name": "HSE06 perturbation theory, with the ions held, on the structure from r²SCAN", "program": "dft", "known_error": "In our tests of HSE06 on 19 crystals without moments, the electronic permittivity was typically 2% from the measured one, and at worst 35% too low."}, "notes": ["The indices and the reflectance, at normal incidence, hold well below the gap and above the vibrations, and the polarisability is by Clausius and Mossotti's relation. A single permittivity is a mean over directions, and the single index and the reflectance follow from the mean electronic permittivity. The principal indices are listed lowest first, and the birefringence is their spread.", "Tensors have x along a and y in the plane of a and b, and a Born tensor is that of the atom at its site's listed position, with a row for each direction of the field. An element's sites are numbered in the structure's order.", "The structure's stability wasn't tested in HSE06.", "The remaining notes are on the crystal's structure and ground state.", "r²SCAN puts the magnetic metals Cr, Fe and Co too low in energy beside many of their compounds, so one that has been made can seem unstable, most of all where that element is among its competing phases."], "caution": "Some of these results are doubtful; see the notes after them.", "structure": {"cell": {"a": 4, "c": 19.48}, "sites": [["Ti", "3a", 0, 0, 0], ["Ti", "3a", 0, 0, 0.4894], ["Fe", "3a", 0, 0, 0.1237], ["Fe", "3a", 0, 0, 0.617], ["Fe", "3a", 0, 0, 0.8718], ["As", "3a", 0, 0, 0.2503], ["As", "3a", 0, 0, 0.7419]], "relaxed_in": "r²SCAN", "starting_structure": "a calculated one from the Open Quantum Materials Database"}, "values": {"electronic_permittivity": 21.6, "refractive_index": 4.64, "principal_refractive_indices": [4.545, 4.69, 4.69], "birefringence": 0.146, "reflectance_below_the_gap": 0.417, "electronic_polarisability_Å3_per_formula_unit": 18.7, "electronic_permittivity_tensor": [[22.0, 0, 0], [0, 22.0, 0], [0, 0, 20.7]], "born_charges_e": [{"site": "Ti1", "mean": 4.24, "tensor": [[3.77, 0, 0], [0, 3.77, 0], [0, 0, 5.19]]}, {"site": "Ti2", "mean": 4.82, "tensor": [[5.41, 0, 0], [0, 5.41, 0], [0, 0, 3.64]]}, {"site": "Fe1", "mean": -6.73, "tensor": [[-6.81, 0, 0], [0, -6.81, 0], [0, 0, -6.58]]}, {"site": "Fe2", "mean": -7.48, "tensor": [[-7.72, 0, 0], [0, -7.72, 0], [0, 0, -6.99]]}, {"site": "Fe3", "mean": -3.15, "tensor": [[-3.1, 0, 0], [0, -3.1, 0], [0, 0, -3.24]]}, {"site": "As1", "mean": 4.68, "tensor": [[5.08, 0, 0], [0, 5.08, 0], [0, 0, 3.89]]}, {"site": "As2", "mean": 3.61, "tensor": [[3.37, 0, 0], [0, 3.37, 0], [0, 0, 4.09]]}]}, "ground_state": {"method": "r²SCAN", "program": "dft", "energy_above_hull_meV_per_atom": 227, "magnetic_order": "none"}, "notes_on_the_results": {"notes": ["Where the gap without exact exchange is narrow or closed, as it is here, HSE06's electronic permittivity can be far off.", "The remaining notes are on the crystal's structure and ground state.", "At its size, the gap in r²SCAN is typically 20 to 40% too narrow, by our tests, and can be under half the real one."]}, "run_times": {"this_property": ["HSE06 single point (7 atoms, 108 k-points): 11 s on 16 vCPUs (Intel Xeon).", "HSE06 DFPT permittivity and Born charges with their ground state (7 atoms, 108 k-points, further k-points of its own for the field's response): 44 s on 16 vCPUs (Intel Xeon).", "Together these used 15 vCPU-minutes."]}}